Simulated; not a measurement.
{"formula": "TlCaFeBr5", "space_group": "C2/c", "property": "magnetic ground state among collinear orders", "method": {"name": "r²SCAN+U+rVV10 (U = 2.5 eV on Fe)", "program": "dft", "known_error": "On oxides and halides with a U in our tests, it told rightly whether a magnet has a net moment or is an antiferromagnet in 158 of 184, missed measured ordered moments by 0.3 μB on average, and gave an order to 10 of 11 that really have none. Its competing phases and elements may have used any of our builds. Put on one zero, their energies agreed within 0.13 meV per atom in nine of ten, but about one magnetic run in fifty ended in another state."}, "notes": ["The moments are spins alone, and a site's is that within a sphere whose radius is about 0.4 of its atom's shortest bond.", "A label such as Br3 counts that element's sites, in the structure's order.", "The values with spin–orbit coupling rest on a further run, with no atom moved and the spins started along c. All the others leave it out.", "In our tests on five chlorides and bromides, the gap in r²SCAN with a U was up to 1.5 eV too narrow."], "caution": "Some of these results are doubtful; see the notes after them.", "structure": {"cell": {"a": 9.196, "b": 12.378, "c": 10.071, "beta": 112.12}, "sites": [["Tl", "4e", 0, 0.3505, 0.25], ["Ca", "4a", 0, 0, 0], ["Fe", "4e", 0, 0.6798, 0.25], ["Br", "4e", 0, 0.0933, 0.25], ["Br", "8f", 0.1259, 0.2101, 0.6198], ["Br", "8f", 0.178, 0.4304, 0.9513]], "relaxed_in": "r²SCAN+U+rVV10 (U = 2.5 eV on Fe)", "starting_structure": "a calculated one from the Alexandria database"}, "values": {"magnetic_order": "antiferromagnetic", "kind_of_order_is_decided_in_this_method": false, "net_moment_μB_per_formula_unit": 0.0, "site_moments_μB": {"Fe": [3.56, -3.56], "Br3": [0.03, -0.03]}, "with_spin_orbit": {"sizes_of_spin_moments_μB": {"Fe": 3.56}}, "without_it_on_the_same_k_points": {"sizes_of_spin_moments_μB": {"Fe": 3.56}}, "list_of_orders": [{"order": "the ground state's order (spins opposed in none of the Fe–Fe pairs at 5.66 Å and half at 6.72 Å)", "energy_meV_per_magnetic_atom": -0.4}, {"order": "spins opposed in half of the Fe–Fe pairs at 5.66 Å and none at 6.72 Å", "energy_meV_per_magnetic_atom": -0.3}, {"order": "spins opposed in all of the Fe–Fe pairs at 5.66 Å and none at 6.72 Å", "energy_meV_per_magnetic_atom": -0.3}, {"order": "spins opposed in half of the Fe–Fe pairs at 5.66 Å and half at 6.72 Å", "energy_meV_per_magnetic_atom": -0.3}, {"order": "parallel spins", "energy_meV_per_magnetic_atom": 0}]}, "ground_state": {"method": "r²SCAN+U+rVV10", "program": "dft", "energy_above_hull_meV_per_atom": 63}, "notes_on_the_results": {"notes": ["By their coarse meshes of k-points, the list's energies can be several meV off.", "The lowest orders that were compared lie within 1 meV per magnetic atom of each other, so in this method the crystal would order only below about 10 K, if at all, unless other pairs of spins couple more strongly.", "The magnetic order is undecided, since the lowest states are too close to rank with confidence. One of them has a net moment of 4.0 μB per formula unit, and the values are for another. Spins are parallel out to 5.66 Å, and opposed in half of the Fe–Fe pairs at 6.72 Å and in half at 7.71 Å. The spins form (1 1 −1) layers 0.9 to 5.8 Å apart, two up and two down.", "This is the lowest state found from ten collinear starts. The list's distances and energies, per Fe, are from rougher runs with fewer k-points, on the structure relaxed from parallel spins. With the full k-points, and relaxed only where that promised a gain, this state lies 0.4 meV per Fe below parallel spins. Relaxing this order promised next to no gain, so its structure is the one to which the parallel start relaxed. The gap depends on the order: in r²SCAN+U+rVV10 and on the same k-points, another state, with a net moment of 4.0 μB per formula unit, has a gap that is 0.07 eV narrower. The list leaves out further states, from −0.3 up.", "The electrons with a U may settle in several states, and this is the lowest that a search found in this cell."]}}